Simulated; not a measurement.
{"formula": "NH6AsO4", "space_group": "I-42d", "property": "the electronic and static permittivities, Born charges and optical vibrations at Γ", "method": {"name": "the dielectric response, starting from the crystal as relaxed in PBE0", "program": "our DFT code", "run_in": "PBE0", "as_run": ["Our DFT code calculated the response to a field and the vibrations at Γ by perturbation theory in PBE0, for the relaxed crystal. The force constants come from a coarser k-mesh than usual, and are corrected by the change that r²SCAN shows between the two."], "by_quantity": ["birefringence: PBE0, of the electrons alone, at long wavelengths; in size", "refractive index: PBE0, of the electrons alone, at long wavelengths"], "in_general": "Perturbation theory gives the electronic permittivity and, except in most magnets, the Born charges. Where it can't take the ground state's functional, another stands in. Harmonic vibrations give the ions' part. Against measurements, r²SCAN's electronic permittivity was typically 5% off (HSE06's 2%), at worst 31% high or 66% low, and the top frequency 3%. Across 120 crystals, r²SCAN's static permittivity was typically 4% off below 20, and 21% above. Our DFT code gives the electrons' response and force constants. A repeat uses VASP. Our own scripts take slopes where runs give only forces or Berry phases, impose symmetry and sum rules, find the modes, and apply Gonze and Lee's formulas.", "caveats": ["In the real crystal, the H of each of the shortest hydrogen bonds lies in one of two places at random. Here it lies midway between them."]}, "notes": ["Our DFT code calculated the response to a field and the vibrations at Γ by perturbation theory in PBE0, for the relaxed crystal. The force constants come from a coarser k-mesh than usual, and are corrected by the change that r²SCAN shows between the two."], "caution": "Some of these results are doubtful; see the notes after them.", "values": {"electronic_permittivity": 2.33, "static_permittivity": null, "refractive_index": 1.528, "birefringence": 0.077, "lowest_optical_vibration_at_Γ_in_cm⁻¹": -807, "highest_vibration_at_Γ_without_the_longitudinal_shift_in_cm⁻¹": 3283, "highest_vibration_at_Γ_with_the_longitudinal_shift_in_cm⁻¹": 3334}, "structure": {"cell": {"a": 7.495, "c": 8.285}, "sites": [["N", "4a", 0, 0, 0], ["H", "8d", 0.344, 0.25, 0.125], ["H", "16e", 0.0202, 0.6118, 0.3202], ["As", "4b", 0, 0, 0.5], ["O", "16e", 0.0909, 0.6628, 0.8639]], "relaxed_in": "PBE0", "starting_structure": "a calculated one from the Materials Project"}, "notes_on_the_results": {"notes": ["Electronic permittivity ε∞, with the ions held: 2.41 in the plane of a and b and 2.18 along c, with a mean of 2.33. Well below the gap and above the vibrations, the mean gives a refractive index of 1.528, and the birefringence is 0.077, with the lower index for a field along c.", "Born charges in e, as means over directions: N −0.73, H1 +1.09 (principal values +0.19, +0.19 and +2.90), H2 +0.52 (principal values +0.22, +0.27 and +1.08), As +3.17, O −1.68 (principal values −2.61, −1.55 and −0.88).", "The static permittivity is too unsure to count as a result. A vibration at Γ is imaginary, at 807i cm⁻¹, so in PBE0 the crystal would distort, unless zero-point motion or heat holds it. The ions' response holds only at a minimum. Moving the atoms along the vibration at 807i cm⁻¹ would lower the space group to Fdd2. From the electrons and the real vibrations alone, the static permittivity would be 7.23 in the plane of a and b and 4.94 along c, with a mean of 6.46.", "Optical vibrations at Γ, without the longitudinal shift, run from 807i to 3283 cm⁻¹, and number 69. Other imaginary ones lie at 804i cm⁻¹. The lowest one's kinetic energy is 78% H and 12% O, and the highest one's 91% H. With the field that a long polar wave brings, the highest frequency in any direction is 3334 cm⁻¹.", "By site, the lowest vibration's kinetic energy is 78% H1 and 12% O."], "on_the_method": {"caveats": ["The static permittivity is too unsure to count as a result. A vibration at Γ is imaginary, at 807i cm⁻¹, so in PBE0 the crystal would distort, unless zero-point motion or heat holds it.", "Other imaginary ones lie at 804i cm⁻¹."]}}, "run_times": {"this_calculation": ["Our DFT code, PBE0 DFPT Γ-point phonons with their ground state (24 atoms, 16 k-points): 11 min on 16 vCPUs (AMD EPYC).", "Our DFT code, r²SCAN DFPT Γ-point phonons with their ground state, 2 runs (24 atoms): 45 s (16 k-points) and 2.7 min (45 k-points) on 16 vCPUs.", "Our DFT code, PBE0 single point (24 atoms, 16 k-points): 15 s on 16 vCPUs (AMD EPYC).", "Our DFT code, PBE0 DFPT permittivity and Born charges with their ground state (24 atoms, 16 k-points): 1.7 min on 16 vCPUs (AMD EPYC).", "Together these used 4.5 vCPU-hours."]}}